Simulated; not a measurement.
{"formula": "Mn2P2O7", "space_group": "C2/m", "property": "infrared spectrum", "method": {"name": "PBEsol+U (U = 3.9 eV on Mn), from the harmonic vibrations at Γ and the Born charges", "program": "dft", "known_error": "In our tests of r²SCAN on 200 measured infrared and Raman lines of 41 crystals, half of the frequencies were within 1.6% and nine in ten within 7%, soft ones worst, but no intensity was compared with a measurement; none of those tests was in PBEsol+U."}, "notes": ["By symmetry, the optical modes are 8Ag + 7Bg, seen in Raman spectra alone; and 6Au + 9Bu, seen in infrared spectra alone.", "The remaining notes are on the crystal's structure and ground state.", "In our tests on oxides of divalent Mn or Ni, the gap in r²SCAN with a U was mostly too narrow, by up to 1.8 eV.", "r²SCAN+U can choose the wrong magnetic order, or give one to a crystal that really has none."], "caution": "Some of these results are doubtful; see the notes after them.", "values": {"infrared_active_lines": 15, "strongest_line_cm-1": 1045, "its_intensity_km_per_mol": 1996, "total_intensity_km_per_mol": 8845, "highest_polar_longitudinal_frequency_cm-1": 1183, "lines": [{"frequency_cm-1": 88, "symmetry": "Au (∥ b)", "relative_intensity": 1, "raman_active": false, "kinetic_energy": "O 89%", "motion": "bends P₂O₇ groups"}, {"frequency_cm-1": 151, "symmetry": "Bu (⊥ b)", "relative_intensity": 20, "raman_active": false, "kinetic_energy": "Mn 61%, O 28%", "motion": "stretches Mn–O"}, {"frequency_cm-1": 243, "symmetry": "Bu (⊥ b)", "relative_intensity": 22, "raman_active": false, "kinetic_energy": "Mn 53%, O 37%", "motion": "stretches Mn–O"}, {"frequency_cm-1": 292, "symmetry": "Au (∥ b)", "relative_intensity": 18, "raman_active": false, "kinetic_energy": "O 50%, Mn 41%", "motion": "stretches Mn–O"}, {"frequency_cm-1": 486, "symmetry": "Bu (⊥ b)", "relative_intensity": 18, "raman_active": false, "kinetic_energy": "O 63%, P 33%", "motion": "bends P₂O₇ groups"}, {"frequency_cm-1": 492, "symmetry": "Bu (⊥ b)", "relative_intensity": 43, "raman_active": false, "kinetic_energy": "O 66%, P 33%", "motion": "bends P₂O₇ groups"}, {"frequency_cm-1": 905, "symmetry": "Bu (⊥ b)", "relative_intensity": 50, "raman_active": false, "kinetic_energy": "O 88%", "motion": "stretches P–O"}, {"frequency_cm-1": 1035, "symmetry": "Au (∥ b)", "relative_intensity": 96, "raman_active": false, "kinetic_energy": "O 57%, P 43%", "motion": "stretches P–O antisymmetrically"}, {"frequency_cm-1": 1045, "symmetry": "Bu (⊥ b)", "relative_intensity": 100, "raman_active": false, "kinetic_energy": "O 62%, P 38%", "motion": "stretches P–O antisymmetrically"}, {"frequency_cm-1": 1074, "symmetry": "Bu (⊥ b)", "relative_intensity": 54, "raman_active": false, "kinetic_energy": "O 89%", "motion": "stretches P–O antisymmetrically"}], "all_absorbing_lines_cm-1": [88, 111, 151, 189, 243, 292, 389, 455, 486, 492, 533, 905, 1035, 1045, 1074], "their_relative_intensities": [1, 2, 20, 4, 22, 18, 5, 1, 18, 43, 9, 50, 96, 100, 54]}, "structure": {"cell": {"a": 6.646, "b": 8.599, "c": 4.55, "beta": 102.64}, "sites": [["Mn", "4g", 0, 0.3086, 0], ["P", "4i", 0.2167, 0, 0.4089], ["O", "2c", 0, 0, 0.5], ["O", "4i", 0.3733, 0, 0.7078], ["O", "8j", 0.226, 0.1472, 0.2257]], "relaxed_in": "r²SCAN+U (U = 1.7 eV on Mn)", "starting_structure": "a calculated one from the Materials Project"}, "ground_state": {"method": "r²SCAN+U", "program": "dft", "energy_above_hull_meV_per_atom": 0, "magnetic_order": "antiferromagnetic"}, "notes_on_the_results": {"notes": ["Perturbation theory here doesn't take r²SCAN+U with spin, so the crystal was relaxed again in PBEsol+U, with a U of 3.9 eV on Mn. These results are for that crystal, and the structure that is given is the one from which it began. The new cell is 0.3% larger, and its gap on the k-mesh is 3.99 eV.", "The second strongest line, at 1035 cm⁻¹, is 96% as strong as the strongest, so a small error could make them change places.", "The Born charges, as means over directions and each element's atoms, are 2.50 for Mn, 3.91 for P and −1.83 for O.", "The lines are at their harmonic, transverse frequencies. Stability away from Γ wasn't calculated. Only some are described one by one, mostly the strongest. Intensities are areas, averaged over directions and for a mole of the formula as it's written. A relative one has the largest as 100. Brackets give the direction of the field that is absorbed. Only the main shares of the kinetic energy are given."]}, "run_times": {"this_property": ["PBEsol+U single point (22 atoms, 40 k-points, spin-polarised): 20 s on 4 vCPUs (AMD EPYC).", "PBEsol+U single point (22 atoms, 144 k-points, spin-polarised): 8 s on 16 vCPUs (AMD EPYC).", "PBEsol+U relaxation (22 atoms, 40 k-points, spin-polarised, 5 steps): 33 s on 16 vCPUs (AMD EPYC).", "PBEsol+U single point with band energies, 3 runs (22 atoms, 144 k-points, spin-polarised): from 11 s (bands at 47 k-points) to 19 s (bands at 10 k-points) on 16 vCPUs (AMD EPYC), summing to 48 s.", "PBEsol+U DFPT Γ-point phonons, permittivity and Born charges with their ground state (22 atoms, 40 k-points, spin-polarised): 6.3 min on 16 vCPUs (AMD EPYC).", "Together these used 2.1 vCPU-hours."]}}